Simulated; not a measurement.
{"formula": "LaNi2Ga4", "space_group": "Pnma", "property": "electric field gradients and quadrupole couplings", "method": {"name": "r²SCAN", "program": "our DFT code", "known_error": "In our tests on 74 crystals, 83 quadrupole couplings of various elements lay typically 10% from the measured ones, and within 25% four times in five, though small ones can be far off."}, "notes": ["The gradients are for atoms at rest. Vzz is the tensor's principal value of largest size. A coupling is the size of eQVzz/h, for the isotope's tabulated quadrupole moment Q (Stone, IAEA, INDC(NDS)-0833, 2021). A site's number counts its element's sites in the structure's order."], "caution": "Some of these results are doubtful; see the notes after them.", "structure": {"cell": {"a": 16.839, "b": 4.061, "c": 6.913}, "sites": [["La", "4c", 0.119, 0.25, 0.0194], ["Ni", "4c", 0.2352, 0.25, 0.5511], ["Ni", "4c", 0.4654, 0.25, 0.8556], ["Ga", "4c", 0.097, 0.25, 0.5057], ["Ga", "4c", 0.2956, 0.25, 0.2354], ["Ga", "4c", 0.3125, 0.25, 0.8497], ["Ga", "4c", 0.4625, 0.25, 0.2264]], "relaxed_in": "r²SCAN", "starting_structure": "a calculated one from the Alexandria database"}, "values": {"sites": {"La": {"Vzz_1e21_V_per_m2": 4.52, "asymmetry": 0.41, "isotope": "139La", "quadrupole_coupling_size_MHz": 22.5, "highest_NQR_line_MHz": 4.74}, "Ni1": {"Vzz_1e21_V_per_m2": 1.54, "asymmetry": 0.11, "isotope": "61Ni", "quadrupole_coupling_size_MHz": 6.03, "highest_NQR_line_MHz": 3.02}, "Ni2": {"Vzz_1e21_V_per_m2": -1.6, "asymmetry": 0.73, "isotope": "61Ni", "quadrupole_coupling_size_MHz": 6.27, "highest_NQR_line_MHz": 3.4}, "Ga1": {"Vzz_1e21_V_per_m2": -6.53, "asymmetry": 0.42, "Vzz_axis": "along a (towards a neighbouring Ni)", "isotope": "69Ga", "quadrupole_coupling_size_MHz": 27.0, "highest_NQR_line_MHz": 13.9}, "Ga2": {"Vzz_1e21_V_per_m2": 6.39, "asymmetry": 0.75, "Vzz_axis": "at 52° to its shortest bond (to Ni)", "isotope": "69Ga", "quadrupole_coupling_size_MHz": 26.4, "highest_NQR_line_MHz": 14.4}, "Ga3": {"Vzz_1e21_V_per_m2": 2.27, "asymmetry": 0.98, "isotope": "69Ga", "quadrupole_coupling_size_MHz": 9.38, "highest_NQR_line_MHz": 5.39}, "Ga4": {"Vzz_1e21_V_per_m2": 5.82, "asymmetry": 0.45, "Vzz_axis": "at 74° to its shortest bond (to Ni)", "isotope": "69Ga", "quadrupole_coupling_size_MHz": 24.1, "highest_NQR_line_MHz": 12.4}}}, "ground_state": {"method": "r²SCAN", "program": "our DFT code", "energy_above_hull_meV_per_atom": 18, "magnetic_order": "none"}, "notes_on_the_results": {"notes": ["By Löwdin's projections, Ga1's p orbital along the axis of Vzz holds 0.83 electrons, and the two across it 0.72 each on average; Ga2's p orbital along the axis of Vzz holds 0.66 electrons, and the two across it 0.79 each on average; Ga4's p orbital along the axis of Vzz holds 0.70 electrons, and the two across it 0.79 each on average. These counts move charge from anions to cations, so they compare only between sites with like neighbours, and to about 0.03 electron. In our tests an imbalance of under 0.2 electron followed the gradient poorly.", "The gradient at Ni1 and Ni2 is less sure than the known error says. In our repeats of gradients over 0.3 × 10²¹ V/m² that passed our other checks, our DFT code's and VASP's sizes differed by over a quarter at 17 of 48 sites of Ni and 12 of 44 of Ir, against 4% of all others.", "At La, Ni1 and Ni2, a coarser mesh of k-points may change the gradient by up to a quarter, or by 0.04 × 10²¹ V/m² where it is small.", "Where the asymmetry is near 1, Vzz's sign and axis say little."]}, "run_times": {"this_property": ["Our DFT code, r²SCAN single point with electric field gradients, 2 runs (28 atoms): 48 s (120 k-points) and 68 s (252 k-points) on 16 vCPUs (Intel Xeon).", "Our DFT code, r²SCAN single point (28 atoms, 180 k-points): 1.7 min on 16 vCPUs (Intel Xeon).", "Together these used 59 vCPU-minutes."]}}